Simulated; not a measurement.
{"formula": "TiSnS2", "space_group": "P6_3/mmc", "property": "plasma frequency and Fermi velocity", "method": {"name": "r²SCAN", "program": "The DFT code and BoltzTraP2 26.3.1", "known_error": "In our tests on 28 metals, its plasma frequencies missed the measured ones by 13% in the median and were mostly too high, most of all in the magnets Fe and FeSn, at 1.7 and 2.6 times the measured."}, "notes": ["BoltzTraP2 interpolated the bands from 700 irreducible k-points. The sums over the Fermi surface are at 300 K, without spin–orbit coupling. The plasma frequency is Drude's, unscreened. All electrons are taken to have one mean free path λ, which isn't calculated. Correlations that make electrons heavier are left out.", "These are the figures of the magnetic order that is given, and can change much with that order.", "The remaining notes are on the crystal's structure and ground state.", "Without a U, r²SCAN can turn an insulating sulfide or selenide with moments into a metal, as r²SCAN did GaV₄S₈ in our tests, though most such metals had no gap in HSE06 either.", "r²SCAN can give a metal moments that are too large, or that the real one lacks, and can choose the wrong order."], "caution": "The crystal's structure or ground state is in some doubt; see the notes after the results.", "structure": {"cell": {"a": 3.374, "c": 17.075}, "sites": [["Ti", "2c", "1/3", "2/3", 0.25], ["Sn", "2a", 0, 0, 0], ["S", "4e", 0, 0, 0.1634]], "relaxed_in": "r²SCAN", "starting_structure": "a calculated one from the Alexandria database"}, "values": {"plasma_frequency_eV": 4.3, "rms_fermi_velocity_1e5_m_per_s": 6.88, "resistivity_times_mean_free_path_1e-16_ohm_m2": 21.5, "lowest_plasma_frequency_eV": 2.25, "highest_plasma_frequency_eV": 5.02, "resistivity_times_mean_free_path_along_best_axis_1e-16_ohm_m2": 16.0, "resistivity_times_mean_free_path_along_worst_axis_1e-16_ohm_m2": 68.0, "spin_polarisation_of_current_percent": -8}, "ground_state": {"method": "r²SCAN", "program": "dft", "energy_above_hull_meV_per_atom": 59, "magnetic_order": "ferromagnetic", "kind_of_order_is_decided_in_this_method": false}, "notes_on_the_results": {"notes": ["The plasma frequency is 5.02 eV in the ab plane and 2.25 along c, with a root mean square of 4.30.", "The resistivity times λ is 16.0 × 10⁻¹⁶ Ω m² in the ab plane and 68.0 along c, with a harmonic mean of 21.5.", "The mean plasma frequency is 2.91 eV for the majority spin and 3.16 eV for the minority spin, which add in squares. In these sums the two spins have 0.24 and 0.07 states per eV and atom, with root-mean-square velocities of 5.29 and 10.7 × 10⁵ m/s. With one relaxation time, the current's spin polarisation is 8%, in favour of the minority spin.", "The remaining notes are on the crystal's structure and ground state.", "Another structure of this formula, one from Alexandria in space group R-3m, lies 25 meV per atom below the crystal.", "The magnetic order is undecided, since the lowest states are too close to rank with confidence."]}, "run_times": {"this_property": ["r²SCAN single point with band energies, 7 runs (8 atoms, 900 k-points, spin-polarised): from 10 s (bands at 48 k-points) to 29 s (bands at 300 k-points) on 16 vCPUs (Intel Xeon), summing to 2.5 min.", "BoltzTraP2, band interpolation and Boltzmann transport, 4 runs (8 atoms, 10 bands): from 25 s (48 irreducible k-points) to 28 s (300 irreducible k-points) on 4 vCPUs (Intel Xeon), summing to 1.8 min.", "Together these used 48 vCPU-minutes."]}}